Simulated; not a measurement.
{"formula": "UCo", "space_group": "I2_13", "property": "surface energy and work function", "of": {"face": "(2 1 1)", "terminations": ["U (out of UCo), with Co at 0.66 Å beneath it as cut", "U, with Co (out of UCo) at 0.60 Å and UCo at 1.63 Å beneath it as cut"]}, "method": {"name": "r²SCAN on a slab", "program": "dft", "known_error": "In our r²SCAN tests, work functions were 0.2 eV too low on average and up to 0.7 (37 faces of 16 crystals), and five elements' mean surface energies within 21% of measurement; compounds' are untested."}, "notes": ["The slab has no spin, so any moment that U or Co would take up at the face is left out.", "The surface stress is rough: in our test on one face of a metal, it went from 0.8 to 1.9 N/m with the mesh and the thickness.", "The cut isn't flat, but goes round some atoms.", "The cut breaks 33.4 U–Co (2.76 to 2.85 Å), 12.5 U–U (2.73 Å) and 4.2 Co–Co (2.61 Å) bonds per nm², for the two new faces together.", "The slab's two sides differ, so its energy and stress are their means, and any pair of numbers is in the order of the terminations.", "The slab is bare and stoichiometric. A learned potential (PET-OMat) chose its cut and starting positions, from which r²SCAN relaxed it, with its middle held. A reconstruction may have been missed, and no other thickness was tried.", "The values leave out spin–orbit coupling.", "The remaining notes are on the crystal's structure and ground state.", "DFT can miss strong correlation in the 5f bands of uranium, so the real states at the Fermi level may be quite different."], "caution": "The crystal's structure or ground state is in some doubt; see the notes after the results.", "structure": {"cell": {"a": 6.258}, "sites": [["U", "8a", 0.0349, 0.0349, 0.0349], ["Co", "8a", 0.2968, 0.2968, 0.2968]], "relaxed_in": "r²SCAN", "starting_structure": "a measured one from the Crystallography Open Database", "slab": {"atoms": 40, "thickness_A": 12.8, "surface_cell": {"a": 5.42, "b": 8.85, "gamma": 90.0}}}, "values": {"mean_surface_energy_J_per_m2": 2.29, "work_function_eV": [3.29, 3.28], "mean_tensile_surface_stress_averaged_over_directions_N_per_m": 3.1, "outer_atoms_move_out_from_slab_middle_A": [{"U": -0.36}, {"U": -0.32}]}, "ground_state": {"method": "r²SCAN", "program": "dft", "energy_above_hull_meV_per_atom": 0, "magnetic_order": "none"}, "notes_on_the_results": {"notes": ["Another cut of this face gives 2.21 J/m², as the mean of its two sides.", "The remaining notes are on the crystal's structure and ground state.", "Spin–orbit coupling takes the ground state's density of states at the Fermi level from 0.84 to 1.24 per eV per atom. So large a change may come from a sharp peak, and is then unreliable."]}, "run_times": {"this_property": ["The learned potential PET-OMat, first guess at the structure, which DFT may not use (8 atoms): 8 s on 4 vCPUs (AMD EPYC).", "The learned potential PET-OMat, screening and relaxations of candidate slabs, 3 runs (at most 112 atoms): from 58 s (1 face) to 4.1 min (8 faces) on 16 vCPUs (AMD EPYC), summing to 6.3 min.", "r²SCAN relaxation in a fixed cell, 4 runs (cell with vacuum): from 2.1 min (24 atoms, 49 k-points, 7 steps) to 5.8 min (40 atoms, 35 k-points, 8 steps) on 16 vCPUs (Intel Xeon), summing to 15 min.", "r²SCAN single point, 5 runs: from 2.0 min (32 atoms, 81 k-points, cell with vacuum) to 6.5 min (40 atoms, 70 k-points, cell with vacuum) on 16 vCPUs (Intel Xeon), summing to 18 min.", "r²SCAN single point, 2 runs (8 atoms): 5.8 min (1,701 k-points) and 5.8 min (1,500 k-points) on 4 vCPUs (Intel Xeon).", "Together these used 11 vCPU-hours.", "These runs were for 4 cuts of its faces together."]}}